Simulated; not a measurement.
{"formula": "Zr3InS", "space_group": "Cmcm", "property": "electric field gradients and quadrupole couplings", "method": {"name": "r²SCAN", "program": "dft", "known_error": "In our tests on 74 crystals, 83 quadrupole couplings of various elements lay typically 10% from the measured ones, and within 25% four times in five, though small ones can be far off."}, "notes": ["The gradients are for atoms at rest. Vzz is the tensor's principal value of largest size. A coupling is the size of eQVzz/h, for the isotope's tabulated quadrupole moment Q (Stone, IAEA, INDC(NDS)-0833, 2021). A site's number counts its element's sites in the structure's order.", "Spin–orbit coupling is left out, which can move the gradients at and beside In. In our tests it moved some heavy elements' by next to nothing, and Bi's in Bi₂Se₃ by over half."], "caution": "Some of these results are doubtful; see the notes after them.", "values": {"sites": {"Zr1": {"Vzz_1e21_V_per_m2": 6.45, "asymmetry": 0.39, "isotope": "91Zr", "quadrupole_coupling_size_MHz": 27.5, "highest_NQR_line_MHz": 8.01}, "Zr2": {"Vzz_1e21_V_per_m2": 2.37, "asymmetry": 0.76, "isotope": "91Zr", "quadrupole_coupling_size_MHz": 10.1, "highest_NQR_line_MHz": 2.78}, "In": {"Vzz_1e21_V_per_m2": 10.7, "asymmetry": 0.6, "Vzz_axis": "along a", "isotope": "115In", "quadrupole_coupling_size_MHz": 201, "highest_NQR_line_MHz": 32.4}, "S": {"Vzz_1e21_V_per_m2": -1.64, "asymmetry": 0.55, "isotope": "33S", "quadrupole_coupling_size_MHz": 2.76, "highest_NQR_line_MHz": 1.45}}}, "structure": {"cell": {"a": 3.594, "b": 12.143, "c": 9.685}, "sites": [["Zr", "4c", 0, 0.0446, 0.25], ["Zr", "8f", 0, 0.3585, 0.0465], ["In", "4c", 0, 0.7425, 0.25], ["S", "4a", 0, 0, 0]], "relaxed_in": "r²SCAN", "starting_structure": "a calculated one from the Alexandria database"}, "ground_state": {"method": "r²SCAN", "program": "dft", "energy_above_hull_meV_per_atom": 8, "magnetic_order": "none"}, "notes_on_the_results": {"notes": ["By Löwdin's projections, In's p orbital along the axis of Vzz holds 0.76 electrons, and the two across it 0.96 each on average. These counts move charge from anions to cations, so they compare only between sites with like neighbours, and to about 0.03 electron. In our tests an imbalance of under 0.2 electron followed the gradient poorly.", "At Zr1, Zr2 and S, a coarser mesh of k-points may change the gradient by up to a quarter, or by 0.04 × 10²¹ V/m² where it is small."]}, "run_times": {"this_property": ["r²SCAN single point with electric field gradients, 2 runs (10 atoms): 12 s (864 k-points) and 27 s (1,920 k-points) on 16 vCPUs (AMD EPYC).", "r²SCAN single point (10 atoms, 432 k-points): 32 s on 4 vCPUs (AMD EPYC).", "Together these used 13 vCPU-minutes."]}}